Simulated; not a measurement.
{"formula": "Ge2VO6", "space_group": "C2/c", "property": "magnetic ground state among collinear orders", "method": {"name": "r²SCAN+U (U = 1 eV on V)", "program": "dft", "known_error": "On oxides and halides with a U in our tests, it told rightly whether a magnet has a net moment or is an antiferromagnet in 158 of 184, missed measured ordered moments by 0.3 μB on average, and gave an order to 10 of 11 that really have none. Its competing phases and elements may have used one too. Put on one zero, their energies agreed within 0.13 meV per atom in nine of ten, but about one magnetic run in fifty ended in another state."}, "notes": ["The moments are spins alone, and a site's is that within a sphere whose radius is about 0.4 of its atom's shortest bond.", "A U can give moments to a compound with one d electron that really has none, as it does the metal SrVO₃, and VO₂, whose ions really pair."], "caution": "Some of these results are doubtful; see the notes after them.", "structure": {"cell": {"a": 9.955, "b": 8.81, "c": 5.516, "beta": 110.53}, "sites": [["Ge", "8f", 0.2036, 0.088, 0.2658], ["V", "4e", 0, 0.3989, 0.25], ["O", "8f", 0.1067, 0.4307, 0.6153], ["O", "8f", 0.1327, 0.0221, 0.9511], ["O", "8f", 0.1455, 0.2762, 0.2422]], "relaxed_in": "r²SCAN+U (U = 1 eV on V)", "starting_structure": "a calculated one from the Alexandria database"}, "values": {"magnetic_order": "ferromagnetic", "kind_of_order_is_decided_in_this_method": true, "net_moment_μB_per_formula_unit": 1.0, "magnetisation_T": 0.1, "site_moments_μB": {"V": 0.8}, "list_of_orders": [{"order": "parallel spins", "energy_meV_per_magnetic_atom": 0}, {"order": "spins opposed in none of the V–V pairs at 3.28 Å and all at 5.44 Å", "energy_meV_per_magnetic_atom": 0.7}, {"order": "spins opposed in none of the V–V pairs at 3.28 Å and half at 5.44 Å", "energy_meV_per_magnetic_atom": 1.1}, {"order": "spins opposed in 1/4 of the V–V pairs at 3.28 Å and 1/4 at 5.44 Å", "energy_meV_per_magnetic_atom": 2.6}, {"order": "spins opposed in all of the V–V pairs at 3.28 Å and half at 5.44 Å", "energy_meV_per_magnetic_atom": 7.1}]}, "ground_state": {"method": "r²SCAN+U", "program": "dft", "energy_above_hull_meV_per_atom": 97}, "notes_on_the_results": {"notes": ["By their coarse meshes of k-points, the list's energies can be several meV off.", "The crystal lies 97 meV per atom above another structure of this formula, one from our own calculations in space group P4_2/mnm.", "This is the lowest state found from 12 collinear starts. The list's distances and energies, per V, are from rougher runs with fewer k-points, on the structure relaxed from parallel spins. With the full k-points, and relaxed only where that promised a gain, the best other state lies 0.7 meV per V higher. The list leaves out further states, from +4.1 up.", "The electrons with a U may settle in several states, and this is the lowest that a search found in this cell."]}}